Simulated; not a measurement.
{"formula": "Bi2MgO4", "space_group": "C2/m", "property": "lattice thermal conductivity", "of": {"temperature_K": 300}, "method": {"name": "the phonons' Boltzmann equation with three-phonon, four-phonon and isotope scattering, and wave-like tunnelling between branches, on forces from r²SCAN", "program": "The DFT code, phono3py 4.13 and FourPhonon 1.3, with our own scripts for the force constants", "known_error": "In our test of r²SCAN near 300 K on 7 crystals with such strongly damped phonons, it was typically a factor of 1.4 from the measured value, and mostly too low."}, "notes": ["The crystal is taken as perfectly ordered, and any mixing of its elements on one kind of site, as in a solid solution, would usually lower the conductivity, and greatly if their masses differ widely.", "The conductivity is a mean over directions, for the perfect lattice as it is at 0 K, whether or not that survives to this temperature.", "The force constants were fitted to the forces in 206 randomly displaced supercells, with Born charges found by perturbation theory with r²SCAN.", "The strongest bonds set the cubic forces' share, which says little of a loosely held atom.", "The carriers' medians are weighted by the heat that each mode carries, and that of the free path needn't be the product of the other two. These medians follow whichever modes still carry the heat, so more scattering can raise them.", "The carriers' speed along a direction is only its part that way, and the figures that name no direction are of the mean.", "Branches are counted from the lowest at each wavevector.", "The phonons' mesh has 1,710 wavevectors, and a listed mode's share of the heat is that of all its equivalent wavevectors together. The modes nearest Γ also stand for the longer waves that the mesh misses, so their shares, and those of the lowest frequencies, depend on the mesh.", "Tunnelling between branches is in the conductivity, and is left out of the shares of the heat and of the medians.", "The grains' walls are taken to scatter every phonon. The values by axis within one grain have the bulk crystal's tunnelling.", "Wavevectors q are in the reciprocal axes of the conventional cell.", "The vibrations are calculated without spin–orbit coupling, which can shift them with such heavy atoms."], "caution": "Some of these results are doubtful; see the notes after them.", "structure": {"cell": {"a": 10.306, "b": 3.365, "c": 6.701, "beta": 115.17}, "sites": [["Bi", "4i", 0.2051, 0, 0.2265], ["Mg", "2c", 0, 0, 0.5], ["O", "4i", 0.1679, 0, 0.8056], ["O", "4i", 0.3779, 0, 0.5502]], "relaxed_in": "r²SCAN", "starting_structure": "a calculated one from the Materials Project"}, "values": {"conductivity_W_per_m_K": 3.9, "conductivity_by_axis_W_per_m_K": {"a": 2.9, "b": 6.1, "c": 2.8}, "isotopically_pure_conductivity_W_per_m_K": 3.9, "conductivity_in_100_nm_grains_W_per_m_K": 3.1, "conductivity_by_axis_within_one_100_nm_grain_W_per_m_K": {"a": 2.0, "b": 5.0, "c": 2.2}, "frequency_below_which_heat_is_carried_in_100_nm_grains_cm-1": {"50%": 65, "90%": 269}, "percent_of_heat_by_the_lowest_three_branches_in_100_nm_grains": 62, "lattice_thermal_diffusivity_mm2_per_s": 1.7, "isochoric_heat_capacity_MJ_per_m3_K": 2.28, "heat_carriers": {"median_free_path_nm": 14, "median_speed_km_per_s": 2.4, "median_lifetime_ps": 6.9, "percent_of_heat_capacity_that_carries_half_the_heat": 2.3}, "heat_carriers_along_the_best_direction": {"median_speed_km_per_s": 2.2, "median_lifetime_ps": 4.7, "percent_of_heat_capacity_that_carries_half_the_heat": 2.2}, "heat_carriers_along_the_worst_direction": {"median_speed_km_per_s": 1.6, "median_lifetime_ps": 9.0, "percent_of_heat_capacity_that_carries_half_the_heat": 0.93}, "frequency_below_which_heat_is_carried_cm-1": {"50%": 52, "90%": 215}, "percent_of_heat_by_frequency_cm-1": {"0 to 50": 47, "50 to 100": 32, "100 to 150": 7, "150 to 200": 3, "200 to 250": 2, "250 to 300": 2, "300 to 350": 1, "over 350": 5}, "percent_of_heat_by_branch": {"1": 14, "2": 32, "3": 25, "4": 9, "5": 5, "6": 2, "7 to 21": 14}, "modes_that_carry_the_most_heat": [{"branch": 2, "at": "q = (1/5, 1/19, 0)", "equivalent_wavevectors": 4, "frequency_cm-1": 23, "speed_km_per_s": 2.6, "lifetime_ps": 81, "percent_of_heat": 2.2}, {"branch": 2, "at": "q = (0, 0, 1/9)", "equivalent_wavevectors": 2, "frequency_cm-1": 13, "speed_km_per_s": 2.5, "lifetime_ps": 150, "percent_of_heat": 2.1}, {"branch": 3, "at": "q = (1/5, 0, 0)", "equivalent_wavevectors": 2, "frequency_cm-1": 25, "speed_km_per_s": 3.4, "lifetime_ps": 69, "percent_of_heat": 2.1}, {"branch": 3, "at": "q = (0, 1/19, 0)", "equivalent_wavevectors": 2, "frequency_cm-1": 24, "speed_km_per_s": 4.6, "lifetime_ps": 51, "percent_of_heat": 2.1}, {"branch": 2, "at": "q = (1/5, 1/19, −1/9)", "equivalent_wavevectors": 4, "frequency_cm-1": 24, "speed_km_per_s": 2.9, "lifetime_ps": 54, "percent_of_heat": 1.9}, {"branch": 3, "at": "q = (0, 1/19, 1/9)", "equivalent_wavevectors": 4, "frequency_cm-1": 31, "speed_km_per_s": 4.0, "lifetime_ps": 24, "percent_of_heat": 1.5}, {"branch": 2, "at": "q = (1/5, 0, 0)", "equivalent_wavevectors": 2, "frequency_cm-1": 14, "speed_km_per_s": 2.1, "lifetime_ps": 110, "percent_of_heat": 1.2}, {"branch": 3, "at": "q = (0, 0, 1/9)", "equivalent_wavevectors": 2, "frequency_cm-1": 20, "speed_km_per_s": 3.6, "lifetime_ps": 35, "percent_of_heat": 1.1}], "heat_capacity_weighted_anharmonic_linewidth_percent_of_frequency": 4.5, "cubic_forces_at_classical_thermal_displacements_percent_of_harmonic": 16, "four_phonon_percent_of_heat_carrying_phonons_scattering": 11, "tunnelling_percent_of_conductivity": 8}, "ground_state": {"method": "r²SCAN", "program": "dft", "energy_above_hull_meV_per_atom": 49, "magnetic_order": "none"}, "notes_on_the_results": {"notes": ["The conductivity would be 12% higher without four-phonon scattering, and unchanged in the relaxation-time approximation.", "Our own correction for the longest sound waves, which phono3py's mesh samples poorly, gives 8% of the conductivity.", "Tunnelling isn't calculated again for the mean values without four-phonon scattering, with one isotope of each element and in grains, but is held at 0.33 W/(m K).", "By the fitted force constants, the lowest optical mode at Γ is 60 cm⁻¹, moving the atoms mostly along b, with 97% of its kinetic energy on Bi; and the lowest mode of the waves that double the cell, at q = (1, 0, 1/2), is 30 cm⁻¹, moving the atoms mostly along b, with 91% of its kinetic energy on Bi. Under 40 cm⁻¹ the fit can be off by tens of cm⁻¹, and can hide a weak instability.", "At 300 K its phonons are strongly damped. Heat then also shifts their frequencies, which is left out, and can change the value by a third or more.", "A separate calculation of its harmonic spectrum, by frozen waves, found no imaginary mode at its own wavevectors.", "The remaining notes are on the crystal's structure and ground state.", "The crystal's relaxation began in space group C2/m with 14 atoms in the primitive cell, and ended within 0.03 Å of a smaller cell in that group.", "Another structure of this formula, one built by analogy with a form of MgSb₂O₄, in space group P4_2/mbc, lies 39 meV per atom below the crystal.", "Without spin–orbit coupling, a wide gap in r²SCAN of an oxide of Bi is typically within about 10% of the measured edge of absorption."]}, "run_times": {"this_property": ["Drawing of randomly displaced supercells: 2 s on 4 vCPUs (AMD EPYC).", "r²SCAN single point, 208 runs: from 7 s (21 atoms, 2×2×2 k-mesh) to 28 s (35 atoms, 12 k-points) on 4 vCPUs (AMD EPYC), summing to 46 min.", "r²SCAN single point, 2 runs (35 atoms, 18 k-points): 13 to 14 s each on 16 vCPUs (AMD EPYC).", "r²SCAN DFPT permittivity and Born charges with their ground state (7 atoms, 108 k-points, further k-points of its own for the field's response): 9 s on 16 vCPUs (AMD EPYC).", "phono3py and FourPhonon, phonon Boltzmann transport with three-phonon scattering and randomly sampled four-phonon processes, after a fit of force constants to given forces (7 atoms, 1,710 three-phonon q-points): 7.1 min on 16 vCPUs (Intel Xeon).", "Together these used 5.1 vCPU-hours."]}}